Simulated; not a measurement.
{"formula": "Ba2Sr3Bi3", "space_group": "P6_3/mcm", "property": "orbital make-up of the electronic states", "method": {"name": "r²SCAN+rVV10, with Löwdin's projections of the states", "program": "our DFT code", "known_error": "In our tests on 61 crystals, our DFT code and VASP agreed within 0.05 eV on a centre and 1 point on a share nine times in ten, but another choice of orbitals often changes a share by 10 to 60% of itself, and typically moves a centre by 0.1 eV, or by 0.3 for an early metal's d and 0.7 for a metal's p."}, "notes": ["Our DFT code projects the states on free atoms' orbitals, made orthogonal by Löwdin's method, and our own script averages over energy, so counts and shares are approximate.", "A shell's centre is the mean energy of the middle 80% of its filled states, over all its element's atoms, and its marks are the means around their 10% and 90% points. Its count includes its share of the bonds, so a formally empty shell has one too.", "Energies are from the Fermi level, and states are counted down to −17 eV. A shell may have gaps between its marks, so its centre is a mean and needn't be a level. Weight in a distant band can pull a mark far out, and the centre too.", "Densities of states are of both spins, and are converged to about 5%, except beside narrow peaks and in dips. Those at the Fermi level are averaged over about 0.1 eV, so beside a steep edge they take in its tail.", "The rest of the states lies in shells that aren't named, such as most elements' outer s, or in no orbital, as between the atoms. Most metals' empty p shells aren't projected on, so their neighbours' counts and shares take in part of that weight.", "The empty d shells of Ba and Sr are projected on for the shares, and not for the counts.", "The d shells of Ba and Sr are wide enough to take in part of the neighbours' states, so their weight at the Fermi level can be too high.", "These states are calculated without spin–orbit coupling, which would split Ba 5p and Bi 6p."], "caution": "The crystal's structure or ground state is in some doubt; see the notes after the results.", "values": {"filled_shells": {"Ba 5p": {"electrons_per_atom": 6.0, "centre_eV": -14.53, "lower_mark_eV": -14.9, "upper_mark_eV": -14.2}, "Bi 6s": {"electrons_per_atom": 1.8, "centre_eV": -10.62, "lower_mark_eV": -10.8, "upper_mark_eV": -10.5}, "Bi 6p": {"electrons_per_atom": 4.9, "centre_eV": -2.12, "lower_mark_eV": -3.1, "upper_mark_eV": -1.4}}, "states_at_the_fermi_level_per_eV_per_atom": 0.13, "mean_states_per_eV_per_atom_in_ranges_from_the_fermi_level": {"−1.5 to 0 eV": 0.34, "−0.3 to 0 eV": 0.097, "0 to 0.3 eV": 0.16, "0 to 1.5 eV": 0.69}, "shares_at_the_fermi_level_percent": {"Sr 4d": 53, "Ba 5d": 16, "Bi 6p": 9, "Bi 6s": 1, "the rest": 21}, "states_at_the_fermi_level_per_eV_per_atom_of_its_element": {"Ba 5d": 0.085, "Sr 4d": 0.18, "Bi 6s": 0.005, "Bi 6p": 0.029}}, "structure": {"cell": {"a": 9.885, "c": 7.716}, "sites": [["Ba", "4d", "1/3", "2/3", 0], ["Sr", "6g", 0.2523, 0, 0.25], ["Bi", "6g", 0.6147, 0, 0.25]], "relaxed_in": "r²SCAN+rVV10", "starting_structure": "a calculated one, made by putting other elements into a structure from the Materials Project or the Crystallography Open Database and relaxing it with the learned potential PET-OMat"}, "ground_state": {"method": "r²SCAN+rVV10", "program": "our DFT code", "energy_above_hull_meV_per_atom": 17, "magnetic_order": "ferromagnetic", "kind_of_order_is_decided_in_this_method": false}, "notes_on_the_results": {"notes": ["Within 1.5 eV of the Fermi level the density of states, per eV and atom and averaged over about 0.1 eV, is highest (1.61) at −1.45 eV. It stays above half of that from −2.38 to −1.32 eV, which reaches beyond those 1.5 eV. Within 1.5 eV of the Fermi level it is lowest (0.088) at −0.20 eV.", "The remaining notes are on the crystal's structure and ground state.", "The magnetic order is undecided, since a rougher run with opposed spins, which are slight within the atomic spheres, ended near or below parallel spins and wasn't followed up. DFT often gives a metal weak moments that the real one lacks, so this one's may not be real."]}, "run_times": {"this_property": ["Our DFT code, r²SCAN+rVV10 single point with density of states, 2 runs (16 atoms, 80 k-points, 576-point k-mesh for the density of states, spin-polarised): 1.7 to 2.1 min each on 16 vCPUs (AMD EPYC).", "Of these, the runs added for the analysis of the shells (methods run: r²SCAN+rVV10) used 28 vCPU-minutes.", "Of these, the runs added for the analysis of the Fermi level (methods run: r²SCAN+rVV10) used 34 vCPU-minutes.", "A calculation may also rest on runs that weren't added for it."]}}